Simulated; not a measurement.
{"formula": "Mg3Si6P8", "space_group": "P4_332", "property": "point defect", "of": {"defect": "P vacancy", "site": ["P", "24e", 0.1117, 0.1374, 0.3757]}, "method": {"name": "HSE06 supercell at one k-point, with the atoms held where r²SCAN left them after a search in PBEsol, and corrected for its size", "program": "VASP 6.6.1, with our DFT code for the band gap and the permittivities, and pydefect 0.10.1 for the correction"}, "notes": ["Only the nearest neighbours are listed, so longer bonds may be left out.", "The remaining notes are on the crystal's structure and ground state.", "The gap in r²SCAN is typically 20 to 30% too narrow, by our tests."], "caution": "Some of these results are doubtful; see the notes after them.", "values": {"host_band_gap_eV": 2.69, "stable_charges": [1, 0, -1], "transition_levels": [{"charges": "+1/0", "above_valence_band_eV": 1.36, "below_conduction_band_eV": 1.33}, {"charges": "0/-1", "above_valence_band_eV": 1.46, "below_conduction_band_eV": 1.22}]}, "structure": {"cell": {"a": 11.287}, "sites": [["Mg", "4a", 0.125, 0.125, 0.125], ["Mg", "8c", 0.4888, 0.4888, 0.4888], ["Si", "24e", 0.049, 0.3198, 0.4205], ["P", "8c", 0.3537, 0.3537, 0.3537], ["P", "24e", 0.1117, 0.1374, 0.3757]], "relaxed_in": "r²SCAN", "starting_structure": "a calculated one from the Open Quantum Materials Database"}, "ground_state": {"method": "r²SCAN", "program": "our DFT code", "energy_above_hull_meV_per_atom": 8, "magnetic_order": "none"}, "notes_on_the_results": {"notes": ["Charges from +3 to −1 were calculated, in a supercell of 68 atoms whose images lie 11.3 Å apart. There, at one mean-value k-point, away from Γ, VASP relaxed 18 defect structures with PBEsol, and then, with r²SCAN, the best at each charge that the defect held. A relaxation stops, often at its first step in the second functional, once it is predicted to gain under 4 meV more in the first or 8 meV in the second, and that gain is counted. One that runs out of steps may have up to 50 meV left. The size correction (after Kumagai and Oba) uses a static permittivity of 10.9. Of two sites it is on the one that is lowest at a charge of +1, by 1.53 eV in PBEsol. Its other charges were started only there, and on another site its levels may differ.", "VASP then ran HSE06 on five of the defect's structures and on the perfect cell, with the atoms held. Those are the states that were stable in r²SCAN or might become so, and the hybrid hasn't tested any other charge. The valence-band top is the perfect cell's highest level, moved by r²SCAN's step from its k-point to the true top, and the gap of 2.7 eV is HSE06's by our DFT code.", "As the Fermi level rises through the gap, the defect's charge goes from +1 to 0, then −1. (+1/0) lies 1.36 eV above the valence-band top and 1.33 eV below the conduction-band bottom. (0/−1) lies 1.46 eV above the valence-band top and 1.22 eV below the conduction-band bottom.", "Counting from the valence-band top, the study from r²SCAN's energies, in the same gap, has (+2/+1) at 0.13 eV; (+1/0) at 1.26 eV; (0/−1) at 1.54 eV. Not all of that study's levels are settled.", "At a charge of +1, one P atom nearby moves 1.6 Å, to lie between two empty sites, and then has 2 Si at 2.22 to 2.26 Å and 1 Mg at 2.54 Å, and two Si have formed a bond of 2.50 Å. At a charge of 0, with one unpaired electron and 57% of the atoms' spin on two Si, its 2 nearest Si (at first 2.23 Å away) move about 0.15 Å inwards, and its nearest Mg (at first 2.51 Å away) moves about 0.35 Å inwards. At a charge of −1, its 2 nearest Si (at first 2.23 Å away) move about 0.15 Å inwards, and its nearest Mg (at first 2.51 Å away) moves about 0.6 Å inwards.", "The charge 0 is stable by only 0.05 eV, which is within this method's error, so it may not be stable at all. HSE06 often makes so wide a gap too narrow, by a few tenths of an eV or, in the widest, by over 2 eV, so levels may lie further from one edge or both than is given, and one just inside the true gap may be missed."], "on_the_method": {"known_error": "This sort of defect wasn't checked systematically, but donors' levels deeper than 0.1 eV were 0.3 eV from measured ones on average, and anion vacancies' 0.5 eV."}}, "run_times": {"this_property": ["Our DFT code, r²SCAN single point (68 atoms, 2×2×2 k-mesh): 41 s on 4 vCPUs (Intel Xeon).", "Our DFT code, HSE06 single point with band energies (68 atoms, 4 k-points, bands at 3 k-points): 6.2 min on 32 vCPUs (Intel Xeon).", "Our DFT code, r²SCAN single point with band energies (68 atoms, 3×3×3 k-mesh, bands at 4 k-points): 40 s on 16 vCPUs (Intel Xeon).", "Our DFT code, r²SCAN DFPT Γ-point phonons, permittivity and Born charges with their ground state (68 atoms, 3×3×3 k-mesh, further k-points of its own for the field's response): 6.9 min on 16 vCPUs (Intel Xeon).", "pydefect, finite-size charge corrections, 23 runs: 2 to 3 s each on 4 vCPUs, summing to 49 s.", "Its runs, timed or not, include those on the perfect crystal, and the semilocal search for the defect's structures."]}}